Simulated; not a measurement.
{"step": "CH3CH(CH2)NCH* → CH3CH(CH)NCH* + H*", "face": "CoAl(110)", "about": "Part of a network of reactions for the thermal atomic layer deposition of CoAl on itself. The slab was cut from the crystal at rev-vdW-DF2's lattice (a = 2.839 Å), and is 6.2 Å thick, with its lowest 50% of atoms held and Al and Co outermost. It's the face that NiAl and RhAl have lowest in rev-vdW-DF2, and its surface energy is 5% above that of CoAl's own lowest, (210), at the middle of the film's range of chemical potentials. In rev-vdW-DF2's tests of this slab with Cl, CO and an adatom, a finer k-mesh than the energies' moved an energy of adsorption by up to 0.02 eV (0.8%), a wider cell (where the site was the same) by 0.006 eV (0.3%), and more held layers by 0.04 eV (1.9%), where the percentages are of those energies' mean size. The clean slab has no moment in rev-vdW-DF2, but r²SCAN+rVV10 has a magnetic state that is 41 meV an atom lower, which isn't used.", "method": "Plane-wave PAW DFT in our DFT code. rev-vdW-DF2 made the structures and vibrations, from starts that learned potentials proposed, and r²SCAN+rVV10, optB88-vdW and RPBE are single points on those structures. optB88-vdW is close kin to rev-vdW-DF2, so their agreement shows little, and RPBE has no dispersion, so it binds large fragments too weakly. A star marks what is adsorbed. Each fragment is alone in its cell on a clean face, where a film that grows is crowded and rough. Energies are electronic, with no zero-point energy unless they say so. The slab is Al32Co32, with its lowest 32 atoms held, in a cell of 0.91 nm² by 22.5 Å, with a dipole correction. Its k-mesh is 2×2 shifted for structures and 3×3 shifted for energies, which are extrapolated from a Gaussian smearing of 0.2 eV. Each energy had a search for lower electronic states. rev-vdW-DF2's also tested for a magnet, and the other methods have spin only where it found one. Wavenumbers are with the slab held still, so by the reduced mass the stretch of a bond to one of its atoms is too low, by up to about half where that atom is much the lighter. Reactants and products are each at their lowest found, and apart, from runs that aren't among those timed here. Atoms count as bonded within 1.22 times the sum of their covalent radii plus 0.1 Å, and hollows of different stacking aren't told apart.", "search": "The learned potential PET-MAD began 18 scans and 40 guesses with the bonds half made, and refined the lowest, which it also tried at 24 other places. Another learned potential climbed from 32 copies of the lowest tops. DFT tried 3 of the lowest paths, and a lower one may exist. Moves between sites and conformers are taken to be faster than the step. One calculator jumped between all these structures, which is the likely cause of any warning on its trajectory's energy.", "known_errors": ["Against 15 barriers of small molecules on Ru, Rh, Ir and NiAl, derived from measurements (three are those of functionals that match molecular beams, one of them RPBE), the mean absolute error was 0.41 eV (46% of the mean size) in rev-vdW-DF2, 0.50 (55%) in r²SCAN+rVV10, 0.35 (39%) in optB88-vdW and 0.16 (18%) in RPBE. On average rev-vdW-DF2 put the 7 from the gas 0.56 eV (77%) too low, the 5 splittings on the surface 0.29 eV (31%) too low and the 3 recombinations 0.28 eV (22%) too high. In rev-vdW-DF2, 29 differences between them of over 0.2 eV (0.87 on average) were 58% off, and 86% had the right sign. So rev-vdW-DF2 missed our pass mark (0.2 eV and 25%, with differences under 50% off and 85% right in sign). RPBE met it. Trends between faces are barely tested. No measured case had a halogen, a precursor or a large ligand, or was on Mo or a silicide.", "A random 162 steps were searched again on PET-MAD alone, about three times as hard and from another seed. In rev-vdW-DF2 its top was over 0.1 eV lower (about 14% of a typical barrier) in 24, and that much higher in 11. Only 10 of the lower ones were converged saddles that lead to the products, and those were at most 0.5 eV lower.", "As a test of the program alone, VASP made r²SCAN+rVV10 single points on the same structures for 1099 steps of smaller fragments without spin. Its barriers differed from our DFT code's by a mean 0.004 eV (0.6% of their mean size), and by at most 0.03."], "outcome": "The top is a saddle that was converged on DFT's forces, with a negative curvature along its mode. DFT relaxations from its two sides gave the structures before and after it. Those could stop at 0.05 eV/Å, so either may be a shelf and no true minimum.", "top_above_the_reactants_eV": {"rev-vdW-DF2": 0.6, "r²SCAN+rVV10": 0.64, "optB88-vdW": 0.65, "RPBE": 0.71, "range": "0.11 eV, 17% of their mean size (0.05 eV without RPBE)"}, "reaction_energy_eV": {"rev-vdW-DF2": 0.08, "r²SCAN+rVV10": 0.1, "optB88-vdW": 0.14, "RPBE": 0.16, "range": "0.08 eV, 67% of their mean size (0.06 eV without RPBE)", "signs": "agree"}, "rates": {"about": "By transition-state theory, at kT/h over the highest in free energy of the top and the two sides, with no tunnelling, diffusion or count of equivalent paths. Where two fragments meet, a constant is per site, and is to be multiplied by both coverages. The adsorbate's atoms vibrate harmonically on a rigid slab, with imaginary modes and those under 50 cm⁻¹ raised to that, which understates the entropy of what is loosely bound.", "°C": [200, 300, 400], "forward": {"rev-vdW-DF2_zero_point_change_to_the_top_eV": -0.15, "rev-vdW-DF2_prefactor_over_the_top_at_300_°C_per_s": "8.9e+12", "log10_rate_constant_per_s": {"rev-vdW-DF2": [8.0, 8.9, 9.6], "r²SCAN+rVV10": [7.6, 8.6, 9.3], "optB88-vdW": [7.5, 8.5, 9.2], "RPBE": [6.9, 8.0, 8.8], "range": [1.1, 0.9, 0.8], "range_without_RPBE": [0.5, 0.4, 0.4]}}, "backward": {"rev-vdW-DF2_zero_point_change_to_the_top_eV": 0.0, "rev-vdW-DF2_prefactor_over_the_top_at_300_°C_per_s": "7.4e+12", "log10_rate_constant_per_s": {"rev-vdW-DF2": [7.2, 8.3, 9.0], "r²SCAN+rVV10": [7.1, 8.2, 8.9], "optB88-vdW": [7.3, 8.3, 9.0], "RPBE": [7.0, 8.0, 8.8], "range": [0.3, 0.3, 0.2], "range_without_RPBE": [0.2, 0.1, 0.1]}}}, "in_rev-vdW-DF2": {"apart": {"CH3CH(CH2)NCH*": "C to 1 Al and 2 Co; N to 1 Al and 1 Co; C to 1 Al and 1 Co", "CH3CH(CH)NCH*": "C to 2 Co; N to 1 Al and 1 Co; C to 1 Al and 1 Co", "H*": "H to 2 Co"}, "along_the_path": {"before": {"eV_against_the_top_on_the_structures_mesh": -0.58, "parting_C6–H8_Å": 1.13, "bonded": "C to 1 Al and 2 Co; N to 1 Al and 1 Co; C to 1 Al and 1 Co"}, "top": {"eV_against_the_top_on_the_structures_mesh": 0.0, "parting_C6–H8_Å": 1.75, "bonded": "C to 2 Co; N to 1 Al and 1 Co; C to 1 Al and 1 Co; H to 1 Co"}, "after": {"eV_against_the_top_on_the_structures_mesh": -0.09, "parting_C6–H8_Å": 2.25, "bonded": "C to 2 Co; N to 1 Al and 1 Co; C to 1 Al and 1 Co; H to 1 Al and 1 Co"}}, "at_the_top": {"bonds_to_the_slab_Å": {"C1–Co(s)": [1.93, 2.08], "N3–Al(s)": [1.89], "N3–Co(s)": [2.01], "C6–Co(s)": [2.0], "C6–Al(s)": [2.06], "H8–Co(s)": [1.5]}, "own_bonds_Å": {"C1–N3": 1.38, "N3–C4": 1.48, "C4–C6": 1.55, "C4–C9": 1.52}, "bader_charge_e": -1.74, "bader_charges_e": {"C1": 0.02, "N3": -1.36, "C4": 0.33, "C6": -0.7, "C9": 0.01}, "work_function_eV": {"clean": 5.0, "with_it": 4.19}, "d_band_centre_of_the_bonded_atoms_when_clean_eV": -0.72, "largest_move_of_a_slab_atom_Å": 0.23, "wavenumbers_cm-1": "717i 101 155 208 229 251 299 333 356 392 501 553 588 613 783 812 846 882 984 1039 1074 1141 1195 1205 1226 1279 1349 1425 1431 1900 2847 2921 2932 2983 2993 3014", "structure_Å": "C1 0.00 0.00 1.38; H2 -0.44 0.33 2.34; N3 1.38 -0.01 1.31; C4 2.45 0.21 2.30; H5 2.45 -0.69 2.95; C6 3.78 0.21 1.49; H7 4.61 0.42 2.18; H8 4.37 -1.43 1.35; C9 2.25 1.45 3.17; H10 1.32 1.38 3.73; H11 3.08 1.54 3.88; H12 2.22 2.35 2.54; Co(s) -0.84 -0.90 -0.10; Co(s) 0.72 1.25 -0.11; Al(s) 1.73 -1.16 -0.15; Al(s) 3.25 1.40 -0.11; Co(s) 4.17 -0.98 -0.07"}}, "run_times": ["a search for a fragment's poses with the learned potential PET-MAD (76 atoms): 214 s on 16 vCPUs (AMD EPYC).", "a search for a step's saddles with the learned potential PET-MAD (76 atoms): 497 s on 16 vCPUs (Intel Xeon).", "rev-vdW-DF2 search for a saddle and its ends in our DFT code, with the learned potential PET-MAD choosing the steps, 2 runs (76 atoms): 256 to 562 s each on 16 vCPUs (AMD EPYC, Intel Xeon).", "rev-vdW-DF2 relaxation of a slab in our DFT code (64 atoms): 17 s on 16 vCPUs (AMD EPYC).", "rev-vdW-DF2 single point on a slab in our DFT code, with a search for lower electronic states, 3 runs (64 to 76 atoms): 11 to 268 s each on 16 vCPUs (AMD EPYC).", "r²SCAN+rVV10 single point on a slab in our DFT code, with a search for lower electronic states, 2 runs (64 to 76 atoms): 62 to 245 s each on 16 vCPUs (AMD EPYC, Intel Xeon).", "optB88-vdW single point on a slab in our DFT code, with a search for lower electronic states, 2 runs (64 to 76 atoms): 23 to 76 s each on 16 vCPUs (AMD EPYC, Intel Xeon).", "RPBE single point on a slab in our DFT code, with a search for lower electronic states, 2 runs (64 to 76 atoms): 15 to 40 s each on 16 vCPUs (AMD EPYC, Intel Xeon).", "searches for saddles and their ends with a learned potential, and not DFT (76 atoms): 11 s on one shared H100.", "rev-vdW-DF2 force constants of an adsorbate by finite differences in our DFT code, 2 runs (76 atoms): 255 to 289 s each on 16 vCPUs (AMD EPYC)."]}